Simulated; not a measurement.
{"material": "Nb on CdZnTe₂(001)", "family": "semiconductors under one contact", "design": {"semiconductor": "CdZnTe2", "face": "(001)", "contact": "Nb"}, "name": "Nb on CdZnTe₂(001)", "semiconductor": "CdZnTe2", "semiconductor_face": "(001)", "contact": "Nb", "contact_structure": "bcc", "contact_space_group": "Im-3m", "spin": "none, so any magnetic order is left out", "terminating_element": null, "segregated_element": null, "method": "Periodic cells of alternating semiconductor and contact, each with two interfaces and its own orientation of the contact, which takes the strain. The learned potential PET-MAD chose each cell's endings and arrangement. Our DFT code then relaxed all but the semiconductor's middle in r²SCAN (PAW, 480 eV). A barrier joins r²SCAN's Fermi level to the bulk's HSE06 band edges through the electrostatic potential in that middle, with spin–orbit coupling in the valence edge. It and the interface energy are means of the cell's two interfaces. The interface energy is against the bulk semiconductor and the strained contact, whose strain energy is the learned potential's, at the chemical potentials given, which are in the middle of any range that is left free, and against the pure element for any added atoms. That with no reservoir has each cell at the potentials that favour it least, of those that the two crystals allow with the difference between the two mixed elements held as given. A relaxation has settled once its forces are under 0.12 eV/Å and the next step promises under 0.03 eV, or once they are under 0.35 eV/Å and two steps have gained under 0.03 eV.", "check_against_measurements": {"summary": "The calculated electron barriers were compared with 84 published values, for cleanly laid metals and a few silicides on 16 semiconductors, and their difference between two semiconductors under one contact was 0.42 eV off (root mean square), or 0.38 eV without two partly finished cases. Diamond, SiC, GaN and ZnO were then set aside, as their barriers had been 0.6 to 1.2 eV off in separate checks of changing the contact, and on the other eleven it was 0.30 eV off, against 0.58 eV for predicting none, with barriers that were 0.16 eV too low on average, and nearly 0.4 eV on ZnS, ZnTe and CdTe. The difference between two contacts on one III–V crystal was worse than predicting none, and so was that between two nitrides or other such compounds on Si or Ge. On Ge, counting a later comparison, six of the seven contacts that were calculated under 0.35 eV measure 0.49 to 0.60. The ordered alloys, InAs, GaSb, AlSb, AlP, BP, BAs, BeTe, CdSe, the polar faces of CdS, compound contacts on any of these but Si and Ge, hole barriers, interface energies and the effect of changing the face are unchecked.", "properties": {"electron barrier": {"bar": "missed, with an error in a change of 0.42 eV, against a bar of 0.40 and 1.50 for predicting no change, once two partly finished cases are counted", "least_change_taken_as_resolved": "0.45 eV"}}, "failed": {"a barrier's change between two contacts on one III–V crystal": "an error in a change of 0.22 eV, against a bar of 0.40 and 0.17 for predicting no change", "a barrier's change between two nitrides or other such compounds on Si or Ge": "an error in a change of 0.36 eV, against a bar of 0.40 and 0.26 for predicting no change"}}, "notes": ["every interface is clean and at 0 K; the search lets the outer 3 to 4 Å of each crystal mix, which for a reactive metal can take up most or all of the contact, as that may be only 11 Å thick", "the search is short and can miss the lowest arrangement, and the barriers have no image lowering or band bending", "the k-mesh is shifted to leave out the zone's centre, so states at a band's very edge aren't sampled; a negative barrier means that the Fermi level lies in the band, and its size is rough", "VASP supplied the band edges' small steps from the k-mesh to the true extrema, and the spin–orbit shift", "the two mixed elements' chemical potentials differ as the energies of formation of CdTe and ZnTe do, or as nearly as the contact allows", "CdZnTe₂ is an ordered crystal, which stands for the alloy with equal parts", "a parent compound's calculated gap is 0.2 to 0.4 eV too narrow, so this crystal's is probably narrower than the real alloy's"], "caution": "Some of these results are doubtful; see the notes after them.", "electron_barrier_eV": 0.71, "hole_barrier_eV": 0.77, "hse06_band_gap_eV": 1.48, "interface_energy_J_per_m2": 0.57, "interface_energy_with_no_reservoir_J_per_m2": 0.91, "values_are": "means over the cells", "cells_without_a_result": 0, "barrier_standard_error_eV": 0.1, "barrier_standard_error_is": "from the difference between a cell's two interfaces", "chemical_potentials_against_the_elements_eV": {"Cd": -0.56, "Zn": -0.56, "Te": -0.56, "Nb": 0.0}, "cells": [{"contact_face": "(100)", "contact_strains_percent": [0.8, 0.8], "area_angstrom2": 99.8, "formula": "Cd20Nb70Te48Zn21", "electron_barrier_eV": 0.73, "hole_barrier_eV": 0.75, "interface_energy_J_per_m2": 0.52, "rough_electron_barriers_at_the_semiconductors_upper_and_lower_faces_from_the_field_in_its_middle_eV": [0.94, 0.52], "depth_of_the_deepest_atom_whose_bonding_differs_from_the_bulks_angstrom": 3.4, "k_mesh": [4, 4, 1], "largest_force_eV_per_angstrom": 0.102, "relaxation_settled": true, "thickest_mixed_layer_angstrom": 0.3, "contact_atoms": 70, "contact_atoms_over_3.6_angstrom_from_the_semiconductors": 36, "structure_from_the_learned_potential": {"lattice_angstrom": [[4.468, 8.936, 0.0], [-8.936, 4.468, 0.0], [-3.961, -3.051, 40.824]], "species": ["Nb", "Nb", "Nb", "Nb", "Nb", "Nb", "Nb", "Nb", "Nb", "Nb", "Nb", "Nb", "Nb", "Nb", "Nb", "Nb", "Nb", "Nb", "Te", "Te", "Te", "Te", "Te", "Te", "Te", "Cd", "Cd", "Cd", "Cd", "Cd", "Te", "Te", "Te", "Te", "Te", "Zn", "Zn", "Zn", "Zn", "Zn", "Te", "Te", "Te", "Te", "Te", "Cd", "Cd", "Cd", "Cd", "Cd", "Te", "Te", "Te", "Te", "Te", "Zn", "Zn", "Zn", "Zn", "Zn", "Te", "Te", "Te", "Te", "Te", "Cd", "Cd", "Cd", "Cd", "Cd", "Te", "Te", "Te", "Te", "Te", "Zn", "Zn", "Zn", "Zn", "Zn", "Te", "Te", "Te", "Te", "Te", "Cd", "Cd", "Cd", "Cd", "Cd", "Te", "Te", "Te", "Te", "Te", "Zn", "Zn", "Zn", "Te", "Te", "Te", "Te", "Te", "Te", "Zn", "Nb", "Nb", "Nb", "Nb", "Nb", "Nb", "Nb", "Zn", "Zn", "Nb", "Nb", "Nb", "Nb", "Nb", "Nb", "Nb", "Nb", "Nb", "Nb", "Nb", "Nb", "Nb", "Nb", "Nb", "Nb", "Nb", "Nb", "Nb", "Nb", "Nb", "Nb", "Nb", "Nb", "Nb", "Nb", "Nb", "Nb", "Nb", "Nb", "Nb", "Nb", "Nb", "Nb", "Nb", "Nb", "Nb", "Nb", "Nb", "Nb", "Nb", "Nb", "Nb", "Nb", "Nb"], "cartesian_positions_angstrom": [[-5.658, 7.25, -16.178], [-4.146, 10.261, -16.111], [-1.191, 1.302, -16.139], [-7.144, 4.289, -16.133], [-2.672, 5.798, -16.134], [-4.202, 2.801, -16.091], [0.322, 4.295, -16.12], [1.817, 7.245, -16.081], [-1.218, 8.761, -16.055], [1.063, 2.062, -14.591], [-1.9, 3.578, -14.549], [-4.942, 5.071, -14.548], [-3.484, 8.056, -14.528], [-6.301, 9.421, -14.542], [4.119, 8.034, -14.508], [0.995, 9.462, -14.471], [-0.409, 6.514, -14.472], [-2.043, 11.042, -14.345], [-4.149, 2.825, -13.033], [-1.214, 1.312, -13.044], [-2.732, 5.799, -12.997], [1.917, 7.206, -12.968], [0.42, 4.23, -12.922], [-1.277, 8.759, -12.866], [-7.078, 4.502, -12.793], [-4.358, 10.133, -12.448], [-5.493, 7.467, -12.342], [-2.196, 11.133, -10.85], [-2.129, 2.041, -10.279], [-2.18, 6.778, -10.207], [-4.789, 6.773, -9.445], [-4.643, 11.16, -9.447], [0.34, 6.659, -9.343], [0.373, 2.254, -9.324], [-0.081, 11.131, -9.071], [-4.487, 4.592, -7.79], [-4.492, 9.007, -7.874], [0.014, 0.015, -7.893], [0.02, 4.454, -7.84], [0.001, 8.735, -7.745], [-6.702, 4.468, -6.376], [2.234, 4.468, -6.376], [2.234, 8.936, -6.376], [-2.234, 4.468, -6.376], [-2.234, 8.936, -6.376], [-2.234, 11.169, -4.653], [-6.702, 6.702, -4.653], [2.234, 6.702, -4.653], [-2.234, 2.234, -4.653], [-2.234, 6.702, -4.653], [0.0, 11.169, -2.929], [-4.468, 6.702, -2.929], [-4.468, 11.169, -2.929], [0.0, 2.234, -2.929], [0.0, 6.702, -2.929], [-4.468, 4.468, -1.464], [-4.468, 8.936, -1.464], [0.0, 0.0, -1.464], [0.0, 4.468, -1.464], [0.0, 8.936, -1.464], [-6.702, 4.468, 0.0], [2.234, 4.468, 0.0], [2.234, 8.936, 0.0], [-2.234, 4.468, 0.0], [-2.234, 8.936, 0.0], [-2.234, 11.169, 1.724], [-6.702, 6.702, 1.724], [2.234, 6.702, 1.724], [-2.234, 2.234, 1.724], [-2.234, 6.702, 1.724], [0.0, 11.169, 3.447], [-4.468, 6.702, 3.447], [-4.468, 11.169, 3.447], [0.0, 2.234, 3.447], [0.0, 6.702, 3.447], [-4.468, 4.468, 4.912], [-4.468, 8.936, 4.912], [0.0, 0.0, 4.912], [0.0, 4.468, 4.912], [0.0, 8.936, 4.912], [-6.702, 4.468, 6.376], [2.234, 4.468, 6.376], [2.234, 8.936, 6.376], [-2.234, 4.468, 6.376], [-2.234, 8.936, 6.376], [-2.414, 11.155, 8.104], [-6.637, 6.711, 8.102], [2.21, 6.709, 8.176], [-1.957, 2.222, 8.021], [-2.194, 6.693, 8.116], [-4.422, 6.863, 9.832], [0.09, 2.503, 9.864], [-0.034, 6.546, 9.939], [-4.37, 2.216, 9.592], [-4.521, 11.056, 10.037], [-8.569, 4.568, 10.546], [-0.259, 8.904, 10.782], [-4.823, 4.513, 10.658], [-6.657, 4.364, 12.508], [-1.451, 9.45, 13.236], [-1.393, 2.068, 13.351], [-2.966, 6.165, 13.354], [1.654, 7.604, 13.277], [-6.14, 8.025, 13.308], [-4.713, 11.015, 13.584], [-5.38, 5.627, 14.782], [-3.737, 8.62, 14.725], [-2.248, 11.664, 14.809], [-0.677, 7.017, 14.819], [0.861, 9.991, 14.821], [0.724, 2.756, 15.039], [-2.291, 4.084, 15.066], [2.063, 5.512, 15.089], [3.921, 8.742, 15.096], [-4.494, 3.369, 16.445], [-1.449, 9.321, 16.369], [-3.018, 6.411, 16.446], [1.535, 7.853, 16.388], [-5.917, 7.876, 16.476], [-4.422, 10.843, 16.374], [-1.502, 1.899, 16.555], [-0.091, 4.868, 16.569], [-7.368, 4.957, 16.564], [3.755, 8.607, 18.073], [-2.188, 11.579, 18.053], [0.756, 10.077, 18.069], [2.273, 5.665, 18.048], [-3.692, 8.613, 18.016], [-0.747, 7.134, 18.059], [0.761, 2.689, 18.155], [-5.174, 5.654, 18.146], [-2.303, 4.16, 18.186], [1.535, 7.876, 19.72], [-4.434, 10.866, 19.712], [-1.46, 9.366, 19.733], [0.032, 4.928, 19.805], [-5.921, 7.918, 19.789], [-2.968, 6.414, 19.791], [-1.468, 1.915, 19.806], [-7.407, 4.91, 19.8], [-4.452, 3.407, 19.795], [-0.704, 7.169, 21.381], [2.289, 5.681, 21.377], [-3.683, 8.658, 21.385], [-2.198, 4.188, 21.439], [0.797, 2.707, 21.423], [-5.17, 5.687, 21.444], [0.788, 10.131, 21.38], [3.776, 8.648, 21.374], [-2.186, 11.621, 21.378], [-2.942, 6.44, 23.13], [0.056, 4.956, 23.098], [-5.9, 7.934, 23.117], [-4.406, 3.457, 23.115], [-1.432, 1.976, 23.079], [-7.365, 4.951, 23.089], [-1.436, 9.421, 23.07], [1.537, 7.931, 23.037], [-4.408, 10.894, 23.063]]}, "structure_relaxed_in_r2scan": {"lattice_angstrom": [[4.468, 8.936, 0.0], [-8.936, 4.468, 0.0], [-3.927, -3.124, 40.778]], "species": ["Nb", "Nb", "Nb", "Nb", "Nb", "Nb", "Nb", "Nb", "Nb", "Nb", "Nb", "Nb", "Nb", "Nb", "Nb", "Nb", "Nb", "Nb", "Te", "Te", "Te", "Te", "Te", "Te", "Te", "Cd", "Cd", "Cd", "Cd", "Cd", "Te", "Te", "Te", "Te", "Te", "Zn", "Zn", "Zn", "Zn", "Zn", "Te", "Te", "Te", "Te", "Te", "Cd", "Cd", "Cd", "Cd", "Cd", "Te", "Te", "Te", "Te", "Te", "Zn", "Zn", "Zn", "Zn", "Zn", "Te", "Te", "Te", "Te", "Te", "Cd", "Cd", "Cd", "Cd", "Cd", "Te", "Te", "Te", "Te", "Te", "Zn", "Zn", "Zn", "Zn", "Zn", "Te", "Te", "Te", "Te", "Te", "Cd", "Cd", "Cd", "Cd", "Cd", "Te", "Te", "Te", "Te", "Te", "Zn", "Zn", "Zn", "Te", "Te", "Te", "Te", "Te", "Te", "Zn", "Nb", "Nb", "Nb", "Nb", "Nb", "Nb", "Nb", "Zn", "Zn", "Nb", "Nb", "Nb", "Nb", "Nb", "Nb", "Nb", "Nb", "Nb", "Nb", "Nb", "Nb", "Nb", "Nb", "Nb", "Nb", "Nb", "Nb", "Nb", "Nb", "Nb", "Nb", "Nb", "Nb", "Nb", "Nb", "Nb", "Nb", "Nb", "Nb", "Nb", "Nb", "Nb", "Nb", "Nb", "Nb", "Nb", "Nb", "Nb", "Nb", "Nb", "Nb", "Nb", "Nb", "Nb"], "cartesian_positions_angstrom": [[-5.636, 7.28, -16.176], [-4.129, 10.272, -16.08], [-1.196, 1.318, -16.146], [-7.134, 4.315, -16.136], [-2.663, 5.805, -16.159], [-4.186, 2.814, -16.099], [0.326, 4.301, -16.158], [1.825, 7.264, -16.088], [-1.201, 8.783, -16.064], [1.07, 2.059, -14.672], [-1.888, 3.564, -14.588], [-4.899, 5.048, -14.618], [-3.401, 8.001, -14.608], [-6.343, 9.444, -14.647], [4.147, 8.046, -14.538], [1.026, 9.469, -14.461], [-0.387, 6.497, -14.51], [-1.987, 11.057, -14.347], [-4.114, 2.819, -12.999], [-1.201, 1.314, -13.026], [-2.718, 5.79, -12.982], [1.96, 7.201, -12.978], [0.435, 4.22, -12.951], [-1.242, 8.745, -12.895], [-7.036, 4.541, -12.815], [-4.292, 10.092, -12.664], [-5.506, 7.427, -12.573], [-2.3, 11.132, -10.92], [-2.155, 2.035, -10.254], [-2.202, 6.654, -10.109], [-4.809, 6.772, -9.463], [-4.675, 11.188, -9.413], [0.352, 6.65, -9.355], [0.348, 2.254, -9.308], [-0.143, 11.125, -9.112], [-4.492, 4.606, -7.818], [-4.489, 9.014, -7.898], [0.019, 0.005, -7.893], [0.017, 4.454, -7.839], [-0.005, 8.731, -7.764], [-6.702, 4.468, -6.376], [2.234, 4.468, -6.376], [2.234, 8.936, -6.376], [-2.234, 4.468, -6.376], [-2.234, 8.936, -6.376], [-2.234, 11.169, -4.653], [-6.702, 6.702, -4.653], [2.234, 6.702, -4.653], [-2.234, 2.234, -4.653], [-2.234, 6.702, -4.653], [0.0, 11.169, -2.929], [-4.468, 6.702, -2.929], [-4.468, 11.169, -2.929], [0.0, 2.234, -2.929], [0.0, 6.702, -2.929], [-4.468, 4.468, -1.464], [-4.468, 8.936, -1.464], [0.0, 0.0, -1.464], [0.0, 4.468, -1.464], [0.0, 8.936, -1.464], [-6.702, 4.468, 0.0], [2.234, 4.468, 0.0], [2.234, 8.936, 0.0], [-2.234, 4.468, 0.0], [-2.234, 8.936, 0.0], [-2.234, 11.169, 1.724], [-6.702, 6.702, 1.724], [2.234, 6.702, 1.724], [-2.234, 2.234, 1.724], [-2.234, 6.702, 1.724], [0.0, 11.169, 3.447], [-4.468, 6.702, 3.447], [-4.468, 11.169, 3.447], [0.0, 2.234, 3.447], [0.0, 6.702, 3.447], [-4.468, 4.468, 4.912], [-4.468, 8.936, 4.912], [0.0, 0.0, 4.912], [0.0, 4.468, 4.912], [0.0, 8.936, 4.912], [-6.702, 4.468, 6.376], [2.234, 4.468, 6.376], [2.234, 8.936, 6.376], [-2.234, 4.468, 6.376], [-2.234, 8.936, 6.376], [-2.41, 11.161, 8.106], [-6.642, 6.709, 8.102], [2.189, 6.724, 8.191], [-1.932, 2.219, 8.02], [-2.215, 6.686, 8.116], [-4.431, 6.856, 9.831], [0.096, 2.507, 9.871], [-0.061, 6.561, 9.942], [-4.367, 2.22, 9.58], [-4.521, 11.081, 10.035], [-8.541, 4.584, 10.599], [-0.343, 8.927, 10.764], [-4.804, 4.501, 10.689], [-6.624, 4.369, 12.538], [-1.468, 9.465, 13.262], [-1.472, 2.093, 13.362], [-2.983, 6.133, 13.377], [1.63, 7.596, 13.316], [-6.139, 8.013, 13.329], [-4.689, 11.032, 13.558], [-5.417, 5.614, 14.88], [-3.771, 8.619, 14.778], [-2.265, 11.673, 14.852], [-0.708, 7.027, 14.872], [0.823, 10.014, 14.901], [0.689, 2.748, 15.026], [-2.289, 4.112, 15.12], [2.066, 5.507, 15.043], [3.821, 8.76, 15.036], [-4.508, 3.399, 16.47], [-1.464, 9.342, 16.398], [-3.02, 6.397, 16.472], [1.488, 7.846, 16.393], [-5.946, 7.883, 16.479], [-4.419, 10.84, 16.342], [-1.498, 1.914, 16.54], [-0.078, 4.888, 16.556], [-7.434, 4.957, 16.53], [3.752, 8.602, 18.057], [-2.178, 11.579, 18.041], [0.747, 10.111, 18.068], [2.283, 5.671, 18.058], [-3.675, 8.621, 18.02], [-0.748, 7.15, 18.077], [0.766, 2.697, 18.142], [-5.156, 5.666, 18.138], [-2.294, 4.184, 18.202], [1.55, 7.885, 19.693], [-4.425, 10.876, 19.683], [-1.451, 9.375, 19.707], [0.042, 4.935, 19.826], [-5.906, 7.927, 19.765], [-2.949, 6.426, 19.79], [-1.461, 1.92, 19.791], [-7.377, 4.914, 19.757], [-4.446, 3.42, 19.783], [-0.696, 7.15, 21.35], [2.295, 5.671, 21.382], [-3.67, 8.651, 21.334], [-2.176, 4.182, 21.428], [0.812, 2.694, 21.435], [-5.148, 5.688, 21.432], [0.803, 10.118, 21.349], [3.8, 8.657, 21.356], [-2.177, 11.612, 21.341], [-2.922, 6.392, 23.076], [0.086, 4.919, 23.084], [-5.888, 7.904, 23.092], [-4.37, 3.421, 23.057], [-1.39, 1.944, 23.061], [-7.336, 4.933, 23.06], [-1.414, 9.375, 22.988], [1.563, 7.903, 22.991], [-4.393, 10.874, 23.018]]}}, {"contact_face": "(211)", "contact_strains_percent": [4.2, -4.3], "area_angstrom2": 79.8, "formula": "Cd16Nb63Te36Zn16", "electron_barrier_eV": 0.61, "hole_barrier_eV": 0.86, "interface_energy_J_per_m2": 0.58, "rough_electron_barriers_at_the_semiconductors_upper_and_lower_faces_from_the_field_in_its_middle_eV": [0.37, 0.85], "k_mesh": [4, 4, 1], "largest_force_eV_per_angstrom": 0.072, "relaxation_settled": true, "thickest_mixed_layer_angstrom": 0.0, "contact_atoms": 63, "contact_atoms_over_3.6_angstrom_from_the_semiconductors": 39, "structure_from_the_learned_potential": {"lattice_angstrom": [[8.936, 0.0, 0.0], [0.0, 8.936, 0.0], [-3.62, 1.251, 40.904]], "species": ["Nb", "Nb", "Nb", "Nb", "Nb", "Nb", "Nb", "Nb", "Nb", "Nb", "Nb", "Nb", "Nb", "Nb", "Nb", "Nb", "Nb", "Nb", "Nb", "Nb", "Te", "Te", "Te", "Te", "Cd", "Cd", "Cd", "Cd", "Te", "Te", "Te", "Te", "Zn", "Zn", "Zn", "Zn", "Te", "Te", "Te", "Te", "Cd", "Cd", "Cd", "Cd", "Te", "Te", "Te", "Te", "Zn", "Zn", "Zn", "Zn", "Te", "Te", "Te", "Te", "Cd", "Cd", "Cd", "Cd", "Te", "Te", "Te", "Te", "Zn", "Zn", "Zn", "Zn", "Te", "Te", "Te", "Te", "Cd", "Cd", "Cd", "Cd", "Te", "Te", "Te", "Te", "Zn", "Zn", "Zn", "Zn", "Te", "Te", "Te", "Nb", "Te", "Nb", "Nb", "Nb", "Nb", "Nb", "Nb", "Nb", "Nb", "Nb", "Nb", "Nb", "Nb", "Nb", "Nb", "Nb", "Nb", "Nb", "Nb", "Nb", "Nb", "Nb", "Nb", "Nb", "Nb", "Nb", "Nb", "Nb", "Nb", "Nb", "Nb", "Nb", "Nb", "Nb", "Nb", "Nb", "Nb", "Nb", "Nb", "Nb", "Nb", "Nb", "Nb"], "cartesian_positions_angstrom": [[2.73, 2.23, -17.065], [2.731, 6.698, -17.063], [8.611, 6.699, -16.979], [8.61, 2.231, -16.981], [5.687, 2.23, -16.933], [5.688, 6.698, -16.932], [1.726, 4.463, -15.857], [1.727, 8.931, -15.857], [4.684, 8.932, -15.667], [4.684, 4.464, -15.667], [7.652, 8.933, -15.61], [7.652, 4.464, -15.61], [0.606, 2.234, -14.314], [0.605, 6.702, -14.314], [3.584, 6.699, -14.327], [3.584, 2.231, -14.327], [6.59, 2.233, -14.072], [6.589, 6.7, -14.071], [2.11, 4.469, -13.372], [2.11, 8.936, -13.372], [8.267, 8.934, -12.796], [8.267, 4.466, -12.796], [4.86, 8.934, -12.814], [4.86, 4.466, -12.815], [2.228, 2.232, -11.257], [2.229, 6.7, -11.256], [6.702, 6.702, -10.975], [6.702, 2.234, -10.974], [0.054, 2.232, -9.298], [0.054, 6.7, -9.298], [4.414, 2.236, -9.298], [4.415, 6.704, -9.298], [0.006, -0.002, -7.832], [0.006, 4.466, -7.832], [4.464, 0.001, -7.833], [4.464, 4.469, -7.833], [6.702, 8.936, -6.376], [6.702, 4.468, -6.376], [2.234, 0.0, -6.376], [2.234, 4.468, -6.376], [6.702, 6.702, -4.653], [6.702, 2.234, -4.653], [2.234, 6.702, -4.653], [2.234, 2.234, -4.653], [8.936, 6.702, -2.929], [0.0, 2.234, -2.929], [4.468, 6.702, -2.929], [4.468, 2.234, -2.929], [0.0, 0.0, -1.464], [0.0, 4.468, -1.464], [4.468, 0.0, -1.464], [4.468, 4.468, -1.464], [6.702, 8.936, 0.0], [6.702, 4.468, 0.0], [2.234, 0.0, 0.0], [2.234, 4.468, 0.0], [6.702, 6.702, 1.724], [6.702, 2.234, 1.724], [2.234, 6.702, 1.724], [2.234, 2.234, 1.724], [8.936, 6.702, 3.447], [0.0, 2.234, 3.447], [4.468, 6.702, 3.447], [4.468, 2.234, 3.447], [0.0, 0.0, 4.912], [0.0, 4.468, 4.912], [4.468, 0.0, 4.912], [4.468, 4.468, 4.912], [6.702, 8.936, 6.376], [6.702, 4.468, 6.376], [2.234, 0.0, 6.376], [2.234, 4.468, 6.376], [6.579, 6.697, 8.076], [6.523, 2.226, 8.114], [2.398, 6.697, 8.102], [2.384, 2.226, 8.124], [8.913, 1.632, 9.611], [8.937, 6.188, 9.62], [4.512, 7.565, 9.831], [4.459, 2.949, 9.959], [8.826, 3.894, 10.845], [8.897, 8.354, 11.069], [4.434, 0.85, 11.779], [4.467, 6.059, 11.94], [1.951, 8.005, 12.821], [1.668, 3.505, 12.864], [7.185, 3.522, 12.937], [4.391, 3.405, 13.003], [7.05, 7.958, 13.02], [3.062, 1.251, 14.289], [3.019, 5.716, 14.311], [8.919, 1.238, 14.312], [8.906, 5.727, 14.343], [5.9, 1.268, 14.355], [5.897, 5.681, 14.388], [1.952, 7.961, 15.687], [2.001, 3.491, 15.683], [4.92, 7.951, 15.696], [7.927, 3.483, 15.726], [7.925, 7.956, 15.737], [4.924, 3.481, 15.782], [0.995, 1.26, 16.96], [0.987, 5.709, 16.979], [3.973, 5.756, 17.031], [3.985, 1.212, 17.029], [6.972, 1.249, 17.042], [6.969, 5.718, 17.051], [0.051, 3.482, 18.424], [0.048, 7.953, 18.438], [5.979, 3.481, 18.442], [5.983, 7.952, 18.439], [3.007, 3.483, 18.451], [3.004, 7.953, 18.45], [7.979, 1.248, 19.774], [7.978, 5.717, 19.777], [4.996, 1.244, 19.798], [4.995, 5.721, 19.797], [2.023, 1.248, 19.783], [2.022, 5.718, 19.785], [6.999, 7.95, 21.13], [6.998, 3.481, 21.128], [4.02, 7.949, 21.179], [4.017, 3.481, 21.176], [1.061, 7.95, 21.137], [1.06, 3.481, 21.136], [5.994, 5.715, 22.513], [5.994, 1.247, 22.513], [3.007, 5.715, 22.55], [3.007, 1.248, 22.55], [0.077, 5.714, 22.469], [0.077, 1.248, 22.468]]}, "structure_relaxed_in_r2scan": {"lattice_angstrom": [[8.936, 0.0, 0.0], [0.0, 8.936, 0.0], [-3.684, 1.254, 40.834]], "species": ["Nb", "Nb", "Nb", "Nb", "Nb", "Nb", "Nb", "Nb", "Nb", "Nb", "Nb", "Nb", "Nb", "Nb", "Nb", "Nb", "Nb", "Nb", "Nb", "Nb", "Te", "Te", "Te", "Te", "Cd", "Cd", "Cd", "Cd", "Te", "Te", "Te", "Te", "Zn", "Zn", "Zn", "Zn", "Te", "Te", "Te", "Te", "Cd", "Cd", "Cd", "Cd", "Te", "Te", "Te", "Te", "Zn", "Zn", "Zn", "Zn", "Te", "Te", "Te", "Te", "Cd", "Cd", "Cd", "Cd", "Te", "Te", "Te", "Te", "Zn", "Zn", "Zn", "Zn", "Te", "Te", "Te", "Te", "Cd", "Cd", "Cd", "Cd", "Te", "Te", "Te", "Te", "Zn", "Zn", "Zn", "Zn", "Te", "Te", "Te", "Nb", "Te", "Nb", "Nb", "Nb", "Nb", "Nb", "Nb", "Nb", "Nb", "Nb", "Nb", "Nb", "Nb", "Nb", "Nb", "Nb", "Nb", "Nb", "Nb", "Nb", "Nb", "Nb", "Nb", "Nb", "Nb", "Nb", "Nb", "Nb", "Nb", "Nb", "Nb", "Nb", "Nb", "Nb", "Nb", "Nb", "Nb", "Nb", "Nb", "Nb", "Nb", "Nb", "Nb"], "cartesian_positions_angstrom": [[2.767, 2.231, -17.048], [2.755, 6.7, -17.025], [8.637, 6.699, -16.977], [8.638, 2.23, -16.985], [5.725, 2.23, -16.92], [5.722, 6.7, -16.931], [1.751, 4.458, -15.857], [1.75, 8.939, -15.856], [4.702, 8.933, -15.634], [4.702, 4.465, -15.635], [7.708, 8.937, -15.625], [7.709, 4.462, -15.626], [0.635, 2.232, -14.298], [0.63, 6.7, -14.307], [3.592, 6.699, -14.352], [3.599, 2.231, -14.352], [6.6, 2.232, -14.073], [6.614, 6.7, -14.092], [2.102, 4.462, -13.368], [2.103, 8.939, -13.368], [8.293, 8.934, -12.762], [8.292, 4.466, -12.763], [4.824, 8.936, -12.775], [4.822, 4.463, -12.775], [2.181, 2.231, -11.31], [2.186, 6.7, -11.316], [6.695, 6.7, -11.002], [6.69, 2.231, -10.997], [0.046, 2.234, -9.298], [0.051, 6.701, -9.302], [4.38, 2.233, -9.331], [4.385, 6.701, -9.335], [0.001, -0.001, -7.843], [0.001, 4.468, -7.843], [4.464, -0.001, -7.859], [4.464, 4.468, -7.859], [6.702, 8.936, -6.376], [6.702, 4.468, -6.376], [2.234, 0.0, -6.376], [2.234, 4.468, -6.376], [6.702, 6.702, -4.653], [6.702, 2.234, -4.653], [2.234, 6.702, -4.653], [2.234, 2.234, -4.653], [8.936, 6.702, -2.929], [0.0, 2.234, -2.929], [4.468, 6.702, -2.929], [4.468, 2.234, -2.929], [0.0, 0.0, -1.464], [0.0, 4.468, -1.464], [4.468, 0.0, -1.464], [4.468, 4.468, -1.464], [6.702, 8.936, 0.0], [6.702, 4.468, 0.0], [2.234, 0.0, 0.0], [2.234, 4.468, 0.0], [6.702, 6.702, 1.724], [6.702, 2.234, 1.724], [2.234, 6.702, 1.724], [2.234, 2.234, 1.724], [8.936, 6.702, 3.447], [0.0, 2.234, 3.447], [4.468, 6.702, 3.447], [4.468, 2.234, 3.447], [0.0, 0.0, 4.912], [0.0, 4.468, 4.912], [4.468, 0.0, 4.912], [4.468, 4.468, 4.912], [6.702, 8.936, 6.376], [6.702, 4.468, 6.376], [2.234, 0.0, 6.376], [2.234, 4.468, 6.376], [6.591, 6.695, 8.097], [6.528, 2.221, 8.132], [2.384, 6.7, 8.12], [2.397, 2.224, 8.139], [8.926, 1.63, 9.617], [8.938, 6.218, 9.663], [4.514, 7.534, 9.832], [4.469, 2.917, 9.97], [8.833, 3.899, 10.877], [8.917, 8.388, 11.159], [4.447, 0.833, 11.838], [4.483, 6.082, 11.969], [2.023, 8.009, 12.816], [1.696, 3.507, 12.857], [7.195, 3.528, 12.936], [4.412, 3.436, 13.009], [7.01, 7.974, 13.03], [3.062, 1.266, 14.293], [3.021, 5.717, 14.304], [8.949, 1.238, 14.346], [8.942, 5.76, 14.384], [5.9, 1.298, 14.354], [5.893, 5.675, 14.368], [1.98, 7.967, 15.698], [2.02, 3.492, 15.698], [4.904, 7.96, 15.66], [7.903, 3.492, 15.744], [7.893, 7.957, 15.761], [4.934, 3.49, 15.777], [1.001, 1.27, 16.958], [0.997, 5.716, 16.971], [3.979, 5.765, 16.981], [3.99, 1.217, 16.986], [6.974, 1.257, 17.048], [6.973, 5.723, 17.056], [0.024, 3.486, 18.396], [0.029, 7.958, 18.411], [5.972, 3.488, 18.4], [5.972, 7.954, 18.415], [3.005, 3.489, 18.418], [2.999, 7.957, 18.432], [7.969, 1.25, 19.76], [7.966, 5.721, 19.766], [4.988, 1.239, 19.747], [4.986, 5.73, 19.748], [2.012, 1.252, 19.741], [2.012, 5.72, 19.746], [6.977, 7.954, 21.12], [6.979, 3.484, 21.104], [3.996, 7.953, 21.158], [4.004, 3.484, 21.139], [1.047, 7.956, 21.08], [1.05, 3.487, 21.079], [5.954, 5.712, 22.458], [5.956, 1.255, 22.458], [2.989, 5.711, 22.504], [2.989, 1.258, 22.503], [0.064, 5.715, 22.448], [0.065, 1.257, 22.447]]}}, {"contact_face": "(110)", "contact_strains_percent": [1.5, -4.3], "area_angstrom2": 59.9, "formula": "Cd12Nb47Te29Zn12", "electron_barrier_eV": 0.89, "hole_barrier_eV": 0.58, "interface_energy_J_per_m2": 0.56, "rough_electron_barriers_at_the_semiconductors_upper_and_lower_faces_from_the_field_in_its_middle_eV": [1.12, 0.67], "k_mesh": [4, 4, 1], "largest_force_eV_per_angstrom": 0.108, "relaxation_settled": true, "thickest_mixed_layer_angstrom": 0.2, "contact_atoms": 47, "contact_atoms_over_3.6_angstrom_from_the_semiconductors": 28, "structure_from_the_learned_potential": {"lattice_angstrom": [[4.468, 4.468, 0.0], [-8.936, 4.468, 0.0], [0.027, -2.764, 41.922]], "species": ["Nb", "Nb", "Nb", "Nb", "Nb", "Nb", "Nb", "Nb", "Nb", "Te", "Nb", "Nb", "Nb", "Nb", "Nb", "Nb", "Te", "Te", "Te", "Cd", "Cd", "Cd", "Te", "Te", "Te", "Zn", "Zn", "Zn", "Te", "Te", "Te", "Cd", "Cd", "Cd", "Te", "Te", "Te", "Zn", "Zn", "Zn", "Te", "Te", "Te", "Cd", "Cd", "Cd", "Te", "Te", "Te", "Zn", "Zn", "Zn", "Te", "Te", "Te", "Cd", "Cd", "Cd", "Te", "Te", "Te", "Zn", "Zn", "Te", "Te", "Zn", "Te", "Te", "Nb", "Nb", "Nb", "Nb", "Nb", "Nb", "Nb", "Nb", "Nb", "Nb", "Nb", "Nb", "Nb", "Nb", "Nb", "Nb", "Nb", "Nb", "Nb", "Nb", "Nb", "Nb", "Nb", "Nb", "Nb", "Nb", "Nb", "Nb", "Nb", "Nb", "Nb", "Nb"], "cartesian_positions_angstrom": [[0.437, 2.148, -17.338], [-5.725, 6.032, -17.333], [2.655, 4.403, -17.318], [-3.45, 8.309, -17.327], [-0.128, 4.962, -17.275], [-2.375, 2.717, -17.27], [-2.907, 5.491, -17.237], [-5.164, 3.272, -17.225], [-6.875, 4.978, -14.969], [-4.563, 7.137, -14.969], [1.5, 3.287, -14.953], [-1.216, 3.819, -14.91], [-0.69, 1.081, -14.92], [1.038, 6.018, -14.848], [-1.724, 6.577, -14.774], [-3.983, 4.306, -14.767], [-5.832, 4.026, -12.581], [2.28, 4.743, -12.574], [-2.187, 4.643, -12.475], [0.84, 1.86, -12.372], [-2.333, 2.388, -10.612], [-2.367, 6.754, -10.504], [0.2, 2.194, -9.491], [-4.832, 6.727, -9.405], [-0.053, 6.728, -9.018], [-4.475, 4.67, -7.786], [0.008, -0.054, -7.909], [0.03, 4.35, -7.814], [-6.702, 4.468, -6.376], [2.234, 4.468, -6.376], [-2.234, 4.468, -6.376], [-2.234, 6.702, -4.653], [-6.702, 6.702, -4.653], [-2.234, 2.234, -4.653], [-4.468, 2.234, -2.929], [-4.468, 6.702, -2.929], [0.0, 2.234, -2.929], [-4.468, 4.468, -1.464], [0.0, 0.0, -1.464], [0.0, 4.468, -1.464], [-6.702, 4.468, 0.0], [2.234, 4.468, 0.0], [-2.234, 4.468, 0.0], [-2.234, 6.702, 1.724], [-6.702, 6.702, 1.724], [-2.234, 2.234, 1.724], [-4.468, 2.234, 3.447], [-4.468, 6.702, 3.447], [0.0, 2.234, 3.447], [-4.468, 4.468, 4.912], [0.0, 0.0, 4.912], [0.0, 4.468, 4.912], [-6.702, 4.468, 6.376], [2.234, 4.468, 6.376], [-2.234, 4.468, 6.376], [-2.128, 6.654, 8.196], [-6.696, 6.693, 8.047], [-2.332, 2.196, 8.125], [-0.01, 2.654, 9.601], [-4.449, 2.592, 9.914], [-4.51, 6.782, 9.912], [0.185, 0.312, 10.454], [-0.131, 6.601, 12.509], [-6.704, 4.369, 12.573], [-2.42, 4.561, 12.638], [-4.547, 6.447, 12.612], [-1.238, 1.082, 12.918], [1.021, 3.339, 12.943], [-2.898, 2.752, 14.858], [-4.01, 8.336, 14.869], [-0.636, 4.989, 14.886], [-6.256, 6.116, 14.885], [-5.669, 3.284, 14.95], [-3.47, 5.563, 15.04], [-0.1, 2.201, 15.185], [2.152, 4.427, 15.196], [-7.342, 4.959, 17.379], [0.443, 6.118, 17.381], [-1.802, 3.887, 17.388], [-4.575, 4.416, 17.38], [-5.109, 7.198, 17.401], [-2.328, 6.661, 17.378], [-1.217, 1.074, 17.482], [1.013, 3.305, 17.487], [-0.668, 4.982, 19.813], [2.127, 4.422, 19.835], [-2.903, 2.753, 19.817], [-3.454, 5.529, 19.799], [-4.005, 8.322, 19.809], [-0.109, 2.189, 19.831], [-5.68, 3.3, 19.784], [-6.24, 6.084, 19.818], [0.46, 6.095, 22.248], [-1.228, 1.075, 22.237], [-1.779, 3.858, 22.251], [-2.328, 6.642, 22.153], [-7.358, 4.977, 22.216], [1.004, 3.312, 22.243], [-4.56, 4.406, 22.246], [-5.132, 7.204, 22.223]]}, "structure_relaxed_in_r2scan": {"lattice_angstrom": [[4.468, 4.468, 0.0], [-8.936, 4.468, 0.0], [0.023, -2.749, 41.758]], "species": ["Nb", "Nb", "Nb", "Nb", "Nb", "Nb", "Nb", "Nb", "Nb", "Te", "Nb", "Nb", "Nb", "Nb", "Nb", "Nb", "Te", "Te", "Te", "Cd", "Cd", "Cd", "Te", "Te", "Te", "Zn", "Zn", "Zn", "Te", "Te", "Te", "Cd", "Cd", "Cd", "Te", "Te", "Te", "Zn", "Zn", "Zn", "Te", "Te", "Te", "Cd", "Cd", "Cd", "Te", "Te", "Te", "Zn", "Zn", "Zn", "Te", "Te", "Te", "Cd", "Cd", "Cd", "Te", "Te", "Te", "Zn", "Zn", "Te", "Te", "Zn", "Te", "Te", "Nb", "Nb", "Nb", "Nb", "Nb", "Nb", "Nb", "Nb", "Nb", "Nb", "Nb", "Nb", "Nb", "Nb", "Nb", "Nb", "Nb", "Nb", "Nb", "Nb", "Nb", "Nb", "Nb", "Nb", "Nb", "Nb", "Nb", "Nb", "Nb", "Nb", "Nb", "Nb"], "cartesian_positions_angstrom": [[0.439, 2.14, -17.328], [-5.728, 6.021, -17.315], [2.632, 4.424, -17.336], [-3.448, 8.316, -17.318], [-0.122, 4.937, -17.265], [-2.354, 2.709, -17.271], [-2.887, 5.471, -17.229], [-5.146, 3.26, -17.221], [-6.884, 4.99, -14.961], [-4.541, 7.13, -14.958], [1.495, 3.3, -14.984], [-1.186, 3.784, -14.935], [-0.72, 1.105, -14.951], [1.031, 6.029, -14.831], [-1.687, 6.561, -14.804], [-3.965, 4.274, -14.812], [-5.848, 4.059, -12.592], [2.294, 4.738, -12.579], [-2.192, 4.637, -12.512], [0.796, 1.869, -12.418], [-2.337, 2.383, -10.633], [-2.377, 6.75, -10.544], [0.186, 2.196, -9.488], [-4.826, 6.733, -9.401], [-0.066, 6.733, -9.026], [-4.473, 4.68, -7.79], [0.005, -0.052, -7.907], [0.025, 4.352, -7.821], [-6.702, 4.468, -6.376], [2.234, 4.468, -6.376], [-2.234, 4.468, -6.376], [-2.234, 6.702, -4.653], [-6.702, 6.702, -4.653], [-2.234, 2.234, -4.653], [-4.468, 2.234, -2.929], [-4.468, 6.702, -2.929], [0.0, 2.234, -2.929], [-4.468, 4.468, -1.464], [0.0, 0.0, -1.464], [0.0, 4.468, -1.464], [-6.702, 4.468, 0.0], [2.234, 4.468, 0.0], [-2.234, 4.468, 0.0], [-2.234, 6.702, 1.724], [-6.702, 6.702, 1.724], [-2.234, 2.234, 1.724], [-4.468, 2.234, 3.447], [-4.468, 6.702, 3.447], [0.0, 2.234, 3.447], [-4.468, 4.468, 4.912], [0.0, 0.0, 4.912], [0.0, 4.468, 4.912], [-6.702, 4.468, 6.376], [2.234, 4.468, 6.376], [-2.234, 4.468, 6.376], [-2.135, 6.655, 8.206], [-6.725, 6.693, 8.052], [-2.326, 2.195, 8.129], [-0.016, 2.678, 9.632], [-4.446, 2.56, 9.932], [-4.529, 6.786, 9.936], [0.112, 0.322, 10.448], [-0.131, 6.639, 12.547], [-6.698, 4.334, 12.635], [-2.401, 4.579, 12.667], [-4.541, 6.476, 12.623], [-1.258, 1.093, 12.98], [1.052, 3.324, 13.007], [-2.884, 2.748, 14.896], [-4.024, 8.333, 14.916], [-0.62, 4.985, 14.931], [-6.253, 6.112, 14.921], [-5.648, 3.267, 14.995], [-3.471, 5.572, 15.043], [-0.092, 2.19, 15.223], [2.155, 4.427, 15.244], [-7.321, 4.966, 17.408], [0.436, 6.116, 17.4], [-1.8, 3.874, 17.402], [-4.56, 4.418, 17.391], [-5.108, 7.196, 17.41], [-2.328, 6.652, 17.388], [-1.201, 1.061, 17.511], [1.012, 3.31, 17.522], [-0.669, 4.98, 19.782], [2.128, 4.424, 19.787], [-2.907, 2.75, 19.782], [-3.458, 5.532, 19.766], [-3.998, 8.326, 19.771], [-0.108, 2.19, 19.762], [-5.66, 3.288, 19.751], [-6.224, 6.082, 19.791], [0.46, 6.081, 22.172], [-1.217, 1.073, 22.126], [-1.784, 3.855, 22.172], [-2.326, 6.646, 22.05], [-7.361, 4.979, 22.124], [0.986, 3.328, 22.14], [-4.552, 4.408, 22.183], [-5.135, 7.239, 22.127]]}}, {"contact_face": "(100)", "contact_strains_percent": [-4.3, -4.3], "area_angstrom2": 39.9, "formula": "Cd8Nb32Te19Zn7", "electron_barrier_eV": 0.6, "hole_barrier_eV": 0.88, "interface_energy_J_per_m2": 0.64, "rough_electron_barriers_at_the_semiconductors_upper_and_lower_faces_from_the_field_in_its_middle_eV": [0.71, 0.48], "k_mesh": [4, 4, 1], "largest_force_eV_per_angstrom": 0.116, "relaxation_settled": true, "thickest_mixed_layer_angstrom": 0.0, "contact_atoms": 32, "contact_atoms_over_3.6_angstrom_from_the_semiconductors": 19, "structure_from_the_learned_potential": {"lattice_angstrom": [[4.468, 4.468, 0.0], [-4.468, 4.468, 0.0], [0.192, -2.129, 41.634]], "species": ["Nb", "Nb", "Nb", "Nb", "Nb", "Te", "Nb", "Nb", "Te", "Te", "Cd", "Cd", "Te", "Te", "Zn", "Zn", "Te", "Te", "Cd", "Cd", "Te", "Te", "Zn", "Zn", "Te", "Te", "Cd", "Cd", "Te", "Te", "Zn", "Zn", "Te", "Te", "Cd", "Cd", "Te", "Te", "Zn", "Te", "Te", "Nb", "Nb", "Nb", "Nb", "Nb", "Nb", "Nb", "Nb", "Nb", "Nb", "Nb", "Nb", "Nb", "Nb", "Nb", "Nb", "Nb", "Nb", "Nb", "Nb", "Nb", "Nb", "Nb", "Nb", "Nb"], "cartesian_positions_angstrom": [[-2.368, 4.48, -16.748], [2.098, 4.456, -16.744], [-0.189, 6.703, -16.722], [-0.131, 2.237, -16.641], [2.066, 2.221, -15.049], [2.043, 6.705, -15.008], [-0.039, 8.862, -14.916], [-0.041, 4.548, -14.916], [2.222, 4.154, -12.764], [-2.242, 4.776, -12.75], [2.229, 6.699, -11.294], [-2.224, 6.706, -10.699], [-0.142, 2.235, -9.312], [0.148, 6.703, -9.3], [0.002, 0.005, -7.823], [0.001, 4.464, -7.823], [2.234, 4.468, -6.376], [-2.234, 4.468, -6.376], [2.234, 2.234, -4.653], [2.234, 6.702, -4.653], [0.0, 6.702, -2.929], [0.0, 2.234, -2.929], [0.0, 0.0, -1.464], [0.0, 4.468, -1.464], [2.234, 4.468, 0.0], [-2.234, 4.468, 0.0], [2.234, 2.234, 1.724], [2.234, 6.702, 1.724], [0.0, 6.702, 3.447], [0.0, 2.234, 3.447], [0.0, 0.0, 4.912], [0.0, 4.468, 4.912], [2.234, 4.468, 6.376], [-2.234, 4.468, 6.376], [2.313, 2.229, 8.103], [2.167, 6.696, 8.106], [0.004, 6.933, 9.86], [0.005, 2.088, 9.828], [0.001, 4.521, 10.579], [-2.207, 4.544, 12.617], [2.215, 4.54, 12.62], [0.007, 2.31, 12.842], [2.28, 2.312, 14.518], [-2.265, 2.311, 14.516], [0.005, 4.601, 14.522], [0.006, 0.034, 14.524], [0.012, 2.323, 16.188], [0.011, 6.789, 16.28], [2.248, 4.555, 16.343], [-2.226, 4.552, 16.342], [0.017, 4.551, 17.989], [2.239, 2.327, 17.988], [-2.208, 2.324, 17.988], [0.015, 0.1, 17.987], [-2.212, 4.564, 19.733], [0.022, 2.33, 19.732], [0.021, 6.798, 19.736], [2.258, 4.564, 19.742], [0.027, 0.1, 21.465], [-2.206, 2.331, 21.469], [2.262, 2.338, 21.468], [0.028, 4.569, 21.456], [2.275, 4.572, 23.182], [0.036, 6.809, 23.239], [0.039, 2.335, 23.238], [-2.214, 4.571, 23.15]]}, "structure_relaxed_in_r2scan": {"lattice_angstrom": [[4.468, 4.468, 0.0], [-4.468, 4.468, 0.0], [0.109, -2.123, 41.567]], "species": ["Nb", "Nb", "Nb", "Nb", "Nb", "Te", "Nb", "Nb", "Te", "Te", "Cd", "Cd", "Te", "Te", "Zn", "Zn", "Te", "Te", "Cd", "Cd", "Te", "Te", "Zn", "Zn", "Te", "Te", "Cd", "Cd", "Te", "Te", "Zn", "Zn", "Te", "Te", "Cd", "Cd", "Te", "Te", "Zn", "Te", "Te", "Nb", "Nb", "Nb", "Nb", "Nb", "Nb", "Nb", "Nb", "Nb", "Nb", "Nb", "Nb", "Nb", "Nb", "Nb", "Nb", "Nb", "Nb", "Nb", "Nb", "Nb", "Nb", "Nb", "Nb", "Nb"], "cartesian_positions_angstrom": [[-2.306, 4.467, -16.822], [2.166, 4.472, -16.826], [-0.118, 6.703, -16.754], [-0.038, 2.236, -16.737], [2.152, 2.228, -15.247], [2.141, 6.702, -15.035], [-0.059, 8.924, -15.006], [-0.053, 4.476, -15.01], [2.208, 4.197, -12.805], [-2.266, 4.737, -12.805], [2.234, 6.7, -11.242], [-2.229, 6.7, -10.788], [-0.105, 2.235, -9.3], [0.106, 6.702, -9.297], [-0.0, 0.002, -7.834], [-0.0, 4.467, -7.834], [2.234, 4.468, -6.376], [-2.234, 4.468, -6.376], [2.234, 2.234, -4.653], [2.234, 6.702, -4.653], [0.0, 6.702, -2.929], [0.0, 2.234, -2.929], [0.0, 0.0, -1.464], [0.0, 4.468, -1.464], [2.234, 4.468, 0.0], [-2.234, 4.468, 0.0], [2.234, 2.234, 1.724], [2.234, 6.702, 1.724], [0.0, 6.702, 3.447], [0.0, 2.234, 3.447], [0.0, 0.0, 4.912], [0.0, 4.468, 4.912], [2.234, 4.468, 6.376], [-2.234, 4.468, 6.376], [2.328, 2.226, 8.107], [2.144, 6.694, 8.107], [0.002, 6.958, 9.877], [0.003, 2.111, 9.828], [-0.0, 4.555, 10.62], [-2.195, 4.494, 12.536], [2.203, 4.495, 12.535], [0.004, 2.269, 12.775], [2.295, 2.266, 14.458], [-2.287, 2.274, 14.458], [0.007, 4.585, 14.482], [-0.001, -0.021, 14.46], [0.011, 2.293, 16.195], [0.008, 6.765, 16.225], [2.242, 4.527, 16.277], [-2.225, 4.525, 16.301], [0.009, 4.546, 17.901], [2.242, 2.32, 17.872], [-2.214, 2.314, 17.875], [0.018, 0.09, 17.882], [-2.211, 4.577, 19.685], [0.02, 2.336, 19.55], [0.021, 6.811, 19.613], [2.251, 4.577, 19.631], [0.041, 0.124, 21.324], [-2.205, 2.354, 21.382], [2.265, 2.351, 21.38], [0.018, 4.585, 21.32], [2.27, 4.588, 22.989], [0.033, 6.82, 23.146], [0.036, 2.352, 23.116], [-2.2, 4.585, 22.97]]}}], "notes_on_the_results": {"notes": ["in cells 1, 2, 3 and 4 the two interfaces together are rich in the semiconductor's anions, as the search could choose among a face's endings and add atoms; a real contact with fewer to draw on could have another barrier", "the search could add or remove atoms at the chemical potentials given, as if from a reservoir, and the interface energy includes what that gained; had the two crystals been their only source, with pure elements left over or the alloy's proportions shifted, the same cells would give 0.91 J/m², or less if those elements reacted in turn", "along (001) this ordered alloy is a stack of pure planes, and the search tried only three of each face's four endings, so which parent compound's layer meets the contact, and a surplus of up to a plane, may come from that limit or from only a slight preference"]}, "run_times": ["structure search with the learned potential PET-MAD, 4 runs (66 to 159 atoms): 350 to 927 s each on 16 vCPUs (AMD EPYC).", "r²SCAN relaxation in our DFT code (159 atoms): 206 s on 60 vCPUs (AMD EPYC).", "r²SCAN single point in our DFT code (159 atoms): 1,761 s on 60 vCPUs (Intel Xeon).", "r²SCAN relaxation in our DFT code, 3 runs (66 to 131 atoms): 123 to 309 s each on 16 vCPUs (AMD EPYC, Intel Xeon).", "r²SCAN single point in our DFT code (131 atoms): 217 s on 60 vCPUs (Intel Xeon).", "r²SCAN single point in our DFT code, 2 runs (66 to 100 atoms): 86 to 177 s each on 16 vCPUs (AMD EPYC)."]}